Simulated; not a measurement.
{"formula": "HfTi2Ga2", "space_group": "P4/mbm", "property": "plasma frequency and Fermi velocity", "method": {"name": "r²SCAN", "program": "The DFT code and BoltzTraP2 26.3.1", "known_error": "In our tests on 28 metals, its plasma frequencies missed the measured ones by 13% in the median and were mostly too high, most of all in the magnets Fe and FeSn, at 1.7 and 2.6 times the measured."}, "notes": ["BoltzTraP2 interpolated the bands from 165 irreducible k-points. The sums over the Fermi surface are at 300 K, without spin–orbit coupling. The plasma frequency is Drude's, unscreened. All electrons are taken to have one mean free path λ, which isn't calculated. Correlations that make electrons heavier are left out.", "These are the figures of the magnetic order that is given, and can change much with that order.", "The remaining notes are on the crystal's structure and ground state.", "r²SCAN can give a metal moments that are too large, or that the real one lacks, and can choose the wrong order."], "values": {"plasma_frequency_eV": 2.24, "rms_fermi_velocity_1e5_m_per_s": 2.1, "resistivity_times_mean_free_path_1e-16_ohm_m2": 22.1, "lowest_plasma_frequency_eV": 1.76, "highest_plasma_frequency_eV": 2.98, "resistivity_times_mean_free_path_along_best_axis_1e-16_ohm_m2": 14.1, "resistivity_times_mean_free_path_along_worst_axis_1e-16_ohm_m2": 30.9}, "structure": {"cell": {"a": 7.247, "c": 3.278}, "sites": [["Hf", "2a", 0, 0, 0], ["Ti", "4h", 0.1767, 0.6767, 0.5], ["Ga", "4g", 0.3775, 0.8775, 0]], "relaxed_in": "r²SCAN", "starting_structure": "a calculated one from the Alexandria database"}, "ground_state": {"method": "r²SCAN", "program": "dft", "energy_above_hull_meV_per_atom": 63, "magnetic_order": "antiferromagnetic"}, "notes_on_the_results": {"notes": ["The plasma frequency is 1.76 eV in the ab plane and 2.98 along c, with a root mean square of 2.24. On their own k-mesh, these sums have 0.75 states per eV and atom at the Fermi level.", "The resistivity times λ is 30.9 × 10⁻¹⁶ Ω m² in the ab plane and 14.1 along c, with a harmonic mean of 22.1."]}, "run_times": {"this_property": ["r²SCAN single point with band energies, 5 runs (20 atoms, 250 k-points, spin-polarised): from 42 s (bands at 36 k-points) to 2.5 min (bands at 320 k-points) on 16 vCPUs (AMD EPYC), summing to 8.1 min.", "BoltzTraP2, band interpolation and Boltzmann transport, 3 runs (20 atoms, 28 bands): from 5 s (36 irreducible k-points) to 7 s (165 irreducible k-points) on 4 vCPUs (AMD EPYC), summing to 18 s.", "Together these used 2.2 vCPU-hours."]}}